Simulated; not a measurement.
{"formula": "C10H9AgF3N3O3S", "space_group": "P-1", "property": "band gap under pressure", "method": {"name": "r²SCAN+rVV10, from cells of slightly less and more volume with the shape and atoms relaxed, at 0 K", "program": "dft", "known_error": "In our tests of r²SCAN on nine mostly stiff crystals without moments, the gap's dE/d ln V was on average 1.0 eV from the measured one and its dE/dP 7 meV per GPa, though a soft crystal's error per GPa can be many times that."}, "notes": ["Its molecules, chains or layers are only weakly bound to one another, so the modulus, and any slope per GPa, is rough.", "The remaining notes are on the crystal's structure and ground state.", "r²SCAN+rVV10 puts Cu's and Ag's filled d levels too high, so such a compound's gap is typically 0.6 to 1.1 eV too narrow, and can close."], "caution": "Some of these results are doubtful; see the notes after them.", "structure": {"cell": {"a": 7.599, "b": 7.922, "c": 11.637, "alpha": 89.06, "beta": 97.56, "gamma": 110.47}, "sites": [["Ag", "2i", 0.1601, 0.413, 0.2271], ["C", "2i", 0.1067, 0.8019, 0.163], ["C", "2i", 0.154, -0.0064, 0.1806], ["C", "2i", 0.1576, 0.642, 0.5998], ["C", "2i", 0.1948, 0.7529, 0.0655], ["C", "2i", 0.2033, 0.1643, 0.5975], ["C", "2i", 0.249, 0.8655, 0.974], ["C", "2i", 0.2887, 0.5378, 0.9875], ["C", "2i", 0.3262, 0.706, 0.5446], ["C", "2i", 0.3265, 0.8095, 0.8868], ["C", "2i", 0.3463, 0.6418, 0.8933], ["O", "2i", 0.3202, 0.2219, 0.8189], ["O", "2i", 0.4844, 0.8651, 0.3036], ["O", "2i", 0.505, 0.563, 0.3162], ["N", "2i", 0.0227, 0.5935, 0.6444], ["N", "2i", 0.1903, 0.1464, 0.1941], ["N", "2i", 0.2148, 0.5912, 0.0724], ["H", "2i", 0.0484, 0.2593, 0.8517], ["H", "2i", 0.1546, 0.749, 0.2438], ["H", "2i", 0.234, 0.9965, 0.9706], ["H", "2i", 0.313, 0.8009, 0.478], ["H", "2i", 0.3037, 0.4068, 0.9967], ["H", "2i", 0.3721, 0.8977, 0.8159], ["H", "2i", 0.4056, 0.5913, 0.8276], ["H", "2i", 0.4477, 0.7738, 0.6094], ["H", "2i", 0.35, 0.5935, 0.5046], ["S", "2i", 0.4065, 0.2488, 0.7128], ["F", "2i", 0.0745, 0.2419, 0.6068], ["F", "2i", 0.1185, 0.9862, 0.6052], ["F", "2i", 0.2595, 0.1977, 0.4927]], "relaxed_in": "r²SCAN+rVV10", "starting_structure": "a measured one from the Crystallography Open Database"}, "values": {"gap_slope_with_pressure_meV_per_GPa": -4.8, "gap_slope_with_log_volume_eV": 0.07, "least_direct_gap_slope_with_log_volume_eV": 0.03, "hydrostatic_bulk_modulus_GPa": 14.3}, "ground_state": {"method": "r²SCAN+rVV10", "program": "dft", "energy_above_hull_meV_per_atom": 324, "band_gap_eV": 3.53, "magnetic_order": "none"}, "notes_on_the_results": {"notes": ["With 2% less and more volume (steps of 0.02 in ln V), and the shape and atoms relaxed, the pressure changes by +0.31 and −0.26 GPa, which is a bulk modulus of 14.3 GPa. Each 1% of volume changes a by 0.33%, b by 0.18% and c by 0.56%, and the angles too.", "The r²SCAN+rVV10 gap changes by −2 meV when squeezed and by +1 meV when stretched, so dE/d ln V is 0.07 eV and dE/dP is −4.8 meV per GPa.", "The least direct gap changes by −1 meV when squeezed and by +1 meV when stretched, so its dE/d ln V is 0.03 eV and its dE/dP is −2.4 meV per GPa.", "A slope of under 1 eV in the volume is within the method's error, so even its sign is unsure.", "The remaining notes are on the crystal's structure and ground state.", "Its volume ends 7% smaller than in the measured structure from which it began. The calculation leaves out thermal and zero-point expansion."]}, "run_times": {"this_property": ["r²SCAN+rVV10 relaxation in a fixed cell, 11 runs (60 atoms, 75 k-points): from 44 s (1 step) to 7.4 min (10 steps) on 16 vCPUs, summing to 44 min.", "r²SCAN+rVV10 single point with band energies, 3 runs (60 atoms, 18 k-points): from 23 s to 38 s (both of those: bands at 22 k-points) on 16 vCPUs (Intel Xeon), summing to 93 s.", "Together these used 12 vCPU-hours."]}}